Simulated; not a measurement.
{"molecule": "MoOCl(NMe2)", "what": "The cross section and rate for the ionisation of chloro(dimethylamido)oxomolybdenum by electrons, with its polarisability, in the gas", "formula": "C2H6ClMoNO", "ligands": {"NMe2": "dimethylamido"}, "about": "Each species is calculated as one molecule in vacuum, in its lowest form found. Molecules are chosen to fill series, and some have never been made.", "series": ["The ions of MoOClX, in the gas", "The ions of MoOₙCl(NMe2), in the gas"], "method": {"structure": "The lowest form found of the neutral, a triplet, from starts that the learned potential OrbMol-v2 proposed. It was relaxed in ωB97X-D3(BJ), in PySCF.", "cross_section": "The binary-encounter-Bethe (BEB) model of Kim and Rudd (Phys. Rev. A 50, 3954), a formula with no fitted constant, on the binding and kinetic energies of Hartree–Fock orbitals from PySCF 2.15.1. Those are in def2-TZVP. The level with the largest share (85%) of the orbital that ωB97X-D3(BJ)'s ion lacks is moved to ωB97M-V's vertical ionisation energy, as is any that lies above that, and the others keep Hartree–Fock's energies, which are often too deep. The rates depend strongly on those levels, so they're rougher than the peak. It's the total over all the ions that a collision gives, but leaves out excitation followed by autoionisation. Orbitals of like energies are listed together. Atoms beyond Ne have that basis uncontracted, and SBKJC core potentials, after Huo and Kim (Chem. Phys. Lett. 319, 576). Ionisation from those cores is left out.", "on_G₀W₀'s_levels": "The same sum, on ωB97X-D3(BJ)'s orbitals in that basis, with their binding energies from PySCF's G₀W₀ (density-fitted, by analytic continuation), and with no level moved. Each estimates a band of the photoelectron spectrum, without spin–orbit coupling, though beyond about 20 eV a real band often breaks up into satellites. Levels that DFT puts deeper than 40 eV only keep DFT's energies, and are marked so. A level's make-up is Löwdin's, in the free atoms' orbitals. Each spin has levels of its own, which only roughly stand for the ion's multiplets.", "dipole_and_polarisability": "ωB97M-V without its VV10 term, in PySCF, with all electrons in x2c-TZVPPall and diffuse functions. The polarisability is the electronic part alone, from the dipole in small static fields."}, "checks_against_measurements": ["On 1 measured peak cross section of a transition metal's compound, BEB on Hartree–Fock's levels is off by 0.30 Å² (2.0%), but that is too few to judge. BEB on G₀W₀'s levels is off by 9.7%.", "The rates, and the cross sections away from the peak, aren't checked.", "On 23 measured first photoelectron bands of transition metals' compounds (mostly closed shells), G₀W₀ is off by a mean of 0.25 eV (2.6%) and at most 0.7 eV, which passes the limit of 5% that was set beforehand. Their deeper levels aren't checked.", "On 16 measured polarisabilities (of hydrides, halides, three metallocenes and OsO4), ωB97M-V is off by a mean of 0.31 Å³ (3.6%), which passes the limit of 6% that was set beforehand, as do its trends. It had no case like this one, so this counts as unchecked."], "doubts": ["Some of these results are doubtful; see the notes after them."], "vertical_ionisation_energy_eV": {"ωB97M-V": 7.9, "PBE0-D3(BJ)": 7.76, "r²SCAN-D4": 7.52, "B2GP-PLYP-D3(BJ)": 7.96, "CCSD(T)": 7.72}, "Hartree–Fock_orbitals_[binding_eV,kinetic_eV,electrons]": [[9.3, 46.8, 1, "moved to the ionisation energy"], [10.5, 40.5, 1], [10.8, 44.4, 1], [11.6, 36.2, 1], [12.2, 22.7, 1], [12.2, 26.5, 2], [12.6, 41.2, 1], [13.2, 44.0, 2], [13.7, 31.8, 1], [14.2, 39.9, 2], [14.8, 34.6, 2], [15.4, 31.5, 1], [15.4, 36.6, 1], [15.4, 52.5, 2], [15.4, 57.2, 1], [15.5, 43.8, 1], [15.7, 57.2, 1], [17.3, 35.7, 2], [17.6, 26.9, 2], [18.1, 31.6, 2], [23.3, 40.7, 2], [26.7, 37.1, 2], [28.6, 15.7, 2], [32.9, 49.3, 1], [32.9, 64.4, 2], [34.4, 83.3, 1], [50.1, 50.9, 2], [53.0, 49.5, 1], [55.0, 49.8, 3], [82.7, 33.1, 1], [85.8, 32.7, 1], [306.7, 435.9, 4], [423.7, 601.9, 2], [560.2, 794.6, 2]], "BEB_cross_section_Å²": {"8 eV": 0.00832, "10 eV": 0.191, "12 eV": 0.508, "15 eV": 1.79, "20 eV": 5.09, "30 eV": 10.1, "50 eV": 14.4, "70 eV": 15.6, "100 eV": 15.4, "200 eV": 12.6, "500 eV": 7.52, "1000 eV": 4.59}, "its_peak": {"eV": 80, "Å²": 15.7}, "BEB_rate_coefficient_for_Maxwellian_electrons_m³_per_s": {"kT = 2 eV": {"value": 3.7e-16, "with_the_methods'_highest_and_lowest_ionisation_energies": [3.6e-16, 4.2e-16]}, "kT = 3 eV": {"value": 2.8e-15, "with_the_methods'_highest_and_lowest_ionisation_energies": [2.8e-15, 3e-15]}, "kT = 5 eV": {"value": 1.9e-14, "with_the_methods'_highest_and_lowest_ionisation_energies": [1.8e-14, 1.9e-14]}, "kT = 10 eV": {"value": 1e-13, "with_the_methods'_highest_and_lowest_ionisation_energies": [1e-13, 1e-13]}}, "on_G₀W₀'s_levels": {"G₀W₀_levels_[binding_eV,kinetic_eV,electrons,make-up]": [[7.9, 52.0, 1, "44% Mo 4d, 25% N 2p"], [8.7, 44.7, 1, "63% Mo 4d"], [9.6, 41.6, 1, "57% N 2p"], [10.2, 40.3, 1, "34% N 2p, 26% Mo 4d"], [11.3, 25.0, 1, "87% Cl 3p"], [11.3, 28.3, 2, "84% Cl 3p"], [11.6, 42.6, 1, "39% Cl 3p, 33% O 2p"], [11.6, 46.2, 1, "35% O 2p, 29% Cl 3p"], [11.9, 34.2, 1, "54% Cl 3p, 28% Mo 4d"], [12.7, 34.9, 2, "44% Cl 3p"], [13.1, 54.3, 2, "60% O 2p, 28% Mo 4d"], [13.1, 62.1, 1, "61% O 2p, 20% Mo 4d"], [13.6, 52.0, 1, "40% O 2p, 20% C 2p"], [13.8, 42.3, 1, "37% C 2p, 21% H 1s"], [13.8, 45.2, 2, "35% O 2p, 26% Mo 4d"], [13.9, 35.3, 1, "50% C 2p, 31% H 1s"], [14.7, 29.2, 2, "56% C 2p, 36% H 1s"], [16.0, 36.1, 2, "44% C 2p, 28% N 2p"], [16.3, 27.3, 2, "50% C 2p, 24% H 1s"], [16.7, 31.7, 2, "44% C 2p, 24% N 2p"], [20.8, 41.9, 2, "31% H 1s, 23% C 2s"], [23.7, 38.4, 2, "47% C 2s, 31% H 1s"], [23.9, 15.9, 2, "91% Cl 3s"], [27.7, 76.4, 2, "62% O 2s"], [28.2, 56.7, 2, "34% N 2s"], [45.5, 50.5, 2, "98% Mo 4p", "DFT's"], [47.5, 49.8, 4, "95% Mo 4p", "DFT's"], [73.9, 33.1, 2, "97% Mo 4s", "DFT's"], [280.8, 435.5, 4, "99% C 1s", "DFT's"], [392.9, 601.4, 2, "100% N 1s", "DFT's"], [523.6, 793.8, 2, "100% O 1s", "DFT's"]], "BEB_cross_section_Å²": {"8 eV": 0.00933, "10 eV": 0.299, "12 eV": 0.982, "15 eV": 3.03, "20 eV": 7.09, "30 eV": 12.7, "50 eV": 17.4, "70 eV": 18.4, "100 eV": 18.0, "200 eV": 14.4, "500 eV": 8.55, "1000 eV": 5.2}, "its_peak": {"eV": 76, "Å²": 18.5}, "BEB_rate_coefficient_for_Maxwellian_electrons_m³_per_s": {"kT = 2 eV": 5.9e-16, "kT = 3 eV": 4.3e-15, "kT = 5 eV": 2.6e-14, "kT = 10 eV": 1.3e-13}, "agreement": "Its first level, at 7.88 eV, is within 1% of ωB97M-V's vertical ionisation energy. Its peak is 18% above that on Hartree–Fock's levels, and its rate at kT = 3 eV is 54% above theirs."}, "in_ωB97M-V": {"dipole_moment_D": 4.38, "mean_polarisability_Å³": 14.1}, "atoms_in_ωB97X-D3(BJ)_Å": "Mo 0.000 0.000 0.000; O -0.801 1.170 -0.861; Cl -1.192 -1.628 1.107; C 2.648 -0.165 -1.481; N 1.851 -0.437 -0.301; C 2.589 -1.065 0.785; H 3.072 -1.095 -1.881; H 2.033 0.295 -2.256; H 3.477 0.514 -1.247; H 3.032 -2.012 0.451; H 1.922 -1.289 1.624; H 3.390 -0.412 1.151", "notes_on_the_results": {"doubts": ["The singlet of MoOCl(NMe2) lies too close to its triplet to be sure of its spin.", "In the reference determinant of CCSD(T), MoOCl(NMe2)⁺ at the neutral's structure is a mixture of spins (⟨S²⟩ is 1.17, against 0.75 for a pure doublet), which makes CCSD(T) and B2GP-PLYP-D3(BJ) less sure."]}, "run_times": ["ωB97X-D3(BJ) relaxations of a neutral species, with its vibrations, and its single points in four functionals and with spin–orbit coupling, and its ions at that structure, its Hartree–Fock orbitals and its dipole in small fields, in PySCF (12 atoms): 1,888 s on 8 vCPUs (AMD EPYC).", "ωB97X-D3(BJ) single points of a neutral and its cation, with the neutral's Hartree–Fock orbitals and G0W0 levels, in PySCF (12 atoms): 264 s on 4 vCPUs (Intel Xeon)."]}